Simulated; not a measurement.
{"formula": "CsBiSnBr6", "space_group": "P312", "property": "effective masses", "method": {"name": "r²SCAN+rVV10 without spin–orbit coupling or phonons, as the bare bands' conductivity masses, averaged over each edge's carriers at 300 K", "program": "The DFT code and BoltzTraP2 26.3.1"}, "notes": ["A carrier's mass is the harmonic mean over directions.", "The distance to the next band is the least at one k-point, among the states within 0.1 eV of the edge.", "Spin–orbit coupling on its heavy atoms can change the masses markedly.", "Coordinates of k are in the reciprocal axes of the conventional cell.", "The remaining notes are on the crystal's structure and ground state.", "Without spin–orbit coupling, the gap in r²SCAN+rVV10 of a compound of Pb, Bi or Po can be far wider than the real one, as it is in PbTe and Bi₂Te₃.", "With spin–orbit coupling a gap in r²SCAN+rVV10 is usually too narrow, so it needn't be nearer the real one than the gap without."], "caution": "Some of these results are doubtful; see the notes after them.", "values": {"electron_mass_mₑ": 0.86, "electron_masses_by_direction_mₑ": {"in the ab plane": 0.71, "along c": 1.5}, "electron_density_of_states_mass_mₑ": 0.82, "effective_density_of_conduction_states_at_300_K_per_cm3": 1.9e+19, "conduction_bottom_at": "A", "distance_to_the_next_conduction_band_eV": 0.36, "hole_mass_mₑ": 6.9, "hole_masses_by_direction_mₑ": {"in the ab plane": 6.5, "along c": 8.1}, "hole_density_of_states_mass_mₑ": 7.3, "effective_density_of_valence_states_at_300_K_per_cm3": 4.9e+20, "valence_top_at": "near k = (0.66, −0.31, 0.31)", "distance_to_the_next_valence_band_eV": 0.84}, "structure": {"cell": {"a": 7.597, "c": 7.475}, "sites": [["Cs", "1a", 0, 0, 0], ["Bi", "1d", "1/3", "2/3", 0.5], ["Sn", "1f", "2/3", "1/3", 0.5], ["Br", "6l", 0.0106, 0.3907, 0.2685]], "relaxed_in": "r²SCAN+rVV10", "starting_structure": "a calculated one from the Alexandria database"}, "ground_state": {"method": "r²SCAN+rVV10", "program": "dft", "energy_above_hull_meV_per_atom": 58, "magnetic_order": "none"}, "notes_on_the_results": {"on_the_method": {"known_error": "We have no test on bands as narrow as its holes', whose masses depend strongly on the functional, and whose real carriers often hop as small polarons."}}, "run_times": {"this_property": ["r²SCAN+rVV10 single point with band energies, 2 runs (9 atoms, 3×3×3 k-mesh): 10 s (bands at 1 k-point) and 25 s (bands at 24 k-points) on 4 vCPUs (Intel Xeon).", "r²SCAN+rVV10 single point with band energies, 4 runs (9 atoms, 3×3×3 k-mesh): from 14 s (bands at 144 k-points) to 37 s (bands at 320 k-points) on 16 vCPUs (Intel Xeon), summing to 1.7 min.", "BoltzTraP2, band interpolation and Boltzmann transport (9 atoms, 4 bands, 243 irreducible k-points): 3 s on 4 vCPUs (Intel Xeon).", "Together these used 30 vCPU-minutes."]}}